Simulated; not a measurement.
{"formula": "V3O2F5", "space_group": "Immm", "property": "refractive index and optical absorption", "method": {"name": "r²SCAN+U by independent particles, moved to HSE06's gap, without excitons, local fields, phonons or spin–orbit coupling", "program": "dft", "known_error": "We have no test on magnets, and in our tests on 54 other crystals with direct gaps over 1.2 eV, it missed the refractive index measured below the gap by 3% on average."}, "notes": ["HSE06 can hold up moments and open a false gap in a compound that is really a metal, as many with one d electron or a mixed valence are.", "The onsets share the error of HSE06's gap. In our tests on seven magnetic oxides of Ti or V, HSE06's gap was 0.9 to 2.2 eV wider than the measured one.", "The remaining notes are on the crystal's structure and ground state.", "In our tests on five chlorides and bromides, the gap in r²SCAN with a U was up to 1.5 eV too narrow. We have tested no fluoride, whose gap may be several eV too narrow.", "r²SCAN+U can choose the wrong magnetic order, or give one to a crystal that really has none."], "caution": "Some of these results are doubtful; see the notes after them.", "structure": {"cell": {"a": 6.278, "b": 7.371, "c": 13.608}, "sites": [["V", "4i", 0, 0, 0.1155], ["V", "8k", 0.25, 0.25, 0.25], ["O", "8m", 0.2249, 0, 0.2088], ["F", "4e", 0.1931, 0, 0], ["F", "8l", 0, 0.219, 0.3338], ["F", "8l", 0, 0.2775, 0.149]], "relaxed_in": "r²SCAN+U (U = 1 eV on V)", "starting_structure": "a calculated one from the Alexandria database"}, "values": {"refractive_index_at_long_wavelengths": 1.64, "electronic_permittivity": 2.68, "refractive_index_at_589_nm": 1.68, "refractive_index_at_589_nm_by_polarisation": {"along a": 1.64, "along b": 1.79, "along c": 1.59}, "birefringence_at_long_wavelengths": 0.164, "birefringence_at_589_nm": 0.199, "abbe_number": null, "onset_of_direct_absorption_at_1_per_μm_eV": 3.03, "onset_above_band_gap_eV": 0.56, "onset_of_direct_absorption_at_10_per_μm_eV": 4.15, "direct_absorption_at_589_nm_per_μm": 0, "efficiency_of_an_ideal_solar_cell_0.5_μm_thick_by_direct_absorption_percent": 6.3}, "ground_state": {"method": "r²SCAN+U", "program": "dft", "energy_above_hull_meV_per_atom": 115, "magnetic_order": "antiferromagnetic", "kind_of_order_is_decided_in_this_method": false}, "notes_on_the_results": {"notes": ["Every transition is moved up by 1.53 eV, which makes the least direct gap 2.52 eV, as in HSE06. The band gap in HSE06 is 2.48 eV, and without phonons nothing is absorbed between the two.", "The transition across r²SCAN+U's least direct gap is weak: its Kane energy 2|p|²/m is 0.01 eV, as a mean over polarisations (0.04 along a, 0.00 along b and 0.00 along c). That is summed over the 2 transitions within about 0.03 eV of the lowest. The first transition at that point whose mean Kane energy is 1 eV or more lies 1.90 eV higher.", "Direct absorption that is under 1 per μm, but can still matter in a thick piece, begins at the least direct gap of 2.52 eV.", "Some polarisation reaches 1 per μm at 2.52 eV, and each has done so by 3.14 eV. But they don't all reach it at once until 4.80 eV. By axis, it is first reached at 2.52 eV along a, 2.94 eV along b and 3.13 eV along c.", "Up to 10 eV, the mean ε₂, smoothed by 0.1 eV, has peaks of 0.56 at 4.2 eV, 1.8 at 6.1 eV and 1.3 at 7.6 eV.", "The mean index rises by 0.0450 from 656 to 486 nm, for an Abbe number of 15.1, which doesn't count, since the crystal absorbs at or near those wavelengths.", "Sunlight (AM1.5G) offers 6.5 mA/cm² above the band gap of 2.48 eV, of which a film 500 nm thick on a mirror, with no reflection at its front, absorbs 3.2. With only the radiative loss of a perfect absorber with that gap, a film's efficiency would be 6.3%. That is as uncertain as the absorption near the edge.", "The shift exceeds the gap that it corrects, so the strength of the absorption near the edge is uncertain. Where that absorption is strong, the index is uncertain too, even at long wavelengths. In a magnet one shift for all transitions is crude, and those within an ion's own shell, which colour many such crystals, are missing.", "The remaining notes are on the crystal's structure and ground state.", "The magnetic order is undecided, since the lowest states are too close to rank with confidence.", "The gap depends on the order: in r²SCAN+U and on the same k-points, another state, with a net moment of 6.0 μB per formula unit, has a gap that is 0.14 eV narrower."]}, "run_times": {"this_property": ["HSE06 single point with band energies (40 atoms, 18 k-points, bands at 7 k-points, spin-polarised): 69 s on 32 vCPUs (AMD EPYC).", "r²SCAN+U single point with independent-particle optics (40 atoms, 64 k-points, 361 bands, k·p interpolation between the k-points, spin-polarised): 2.8 min on 16 vCPUs (AMD EPYC).", "r²SCAN+U single point with independent-particle optics (40 atoms, 64 k-points, 1 k-point for the optics, 113 empty bands, spin-polarised): 75 s on 16 vCPUs (AMD EPYC).", "Together these used 1.7 vCPU-hours."]}}